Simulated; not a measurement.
{"formula": "MgAu2F8", "space_group": "P2_1/c", "property": "point defect", "of": {"defect": "O on F's site", "site": ["F", "4e", 0.0739, 0.0986, 0.19]}, "method": {"name": "HSE06 supercell at one k-point, with the atoms held where r²SCAN left them after a search in PBEsol, and corrected for its size", "program": "VASP 6.6.1, with our DFT code for the band gap and the permittivities, and pydefect 0.10.1 for the correction"}, "notes": ["The remaining notes are on the crystal's structure and ground state.", "In our tests on compounds of Rh, Ir, Pd, Pt or Au with oxygen or a halogen, the gap in r²SCAN was typically 30 to 50% narrower than HSE06's, which may itself be too wide.", "With spin–orbit coupling a gap in r²SCAN is usually too narrow, so it needn't be nearer the real one than the gap without."], "caution": "Some of these results are doubtful; see the notes after them.", "values": {"stable_charges": null, "transition_levels": null}, "structure": {"cell": {"a": 5.494, "b": 5.543, "c": 10.694, "beta": 109.55}, "sites": [["Mg", "2a", 0, 0, 0], ["Au", "4e", 0.3715, 0.206, 0.3363], ["F", "4e", 0.0739, 0.0986, 0.19], ["F", "4e", 0.1671, 0.2109, 0.4553], ["F", "4e", 0.3251, 0.6866, 0.521], ["F", "4e", 0.4287, 0.6974, 0.2788]], "relaxed_in": "r²SCAN", "starting_structure": "a measured one from the Crystallography Open Database"}, "ground_state": {"method": "r²SCAN", "program": "our DFT code", "energy_above_hull_meV_per_atom": 0, "magnetic_order": "none"}, "notes_on_the_results": {"notes": ["Charges from +1 to −1 were calculated, in a supercell of 88 atoms whose images lie 11.1 Å apart. There, at one mean-value k-point, away from Γ, VASP relaxed eleven defect structures with PBEsol, and then, with r²SCAN, the best at each charge that the defect held. A relaxation stops, often at its first step in the second functional, once it is predicted to gain under 4 meV more in the first or 8 meV in the second, and that gain is counted. One that runs out of steps may have up to 50 meV left. The size correction (after Kumagai and Oba) uses a static permittivity of 3.8 to 4.9 by axis. Of two sites it is on the one that is lowest at a charge of −1, by 0.06 eV in PBEsol. Its other charges were started only there, and on another site its levels may differ. Of the four sites that F has, only three were calculated.", "VASP then ran HSE06 on three of the defect's structures and on the perfect cell, with the atoms held. Those are the states that were stable in r²SCAN or might become so, and the hybrid hasn't tested any other charge. The valence-band top is the perfect cell's highest level, moved by r²SCAN's step from its k-point to the true top, and the gap of 4.2 eV is HSE06's by our DFT code. These values leave out spin–orbit coupling, which narrows the ground state's gap by 0.14 eV.", "Its levels in HSE06 aren't settled, since not every run finished soundly.", "Counting from the valence-band top, the study from r²SCAN's energies, in the same gap, has (+1/0) at 0.06 eV; (0/−1) at 3.57 eV.", "These further numbers aren't settled. By HSE06's own states, at 0 and −1, (0/−1) lies 0.25 eV below the conduction-band bottom.", "The remaining notes are on the crystal's structure and ground state.", "Learned potentials relaxed some other structures of this formula and put them higher, and DFT didn't calculate them, so one may still be lower."], "on_the_method": {"known_error": "Only two deep acceptors' levels were checked, which were 0.06 and 0.13 eV deeper than measured."}}, "run_times": {"this_property": ["Our DFT code, r²SCAN single point (22 atoms, 36 k-points): 12 s on 4 vCPUs (AMD EPYC).", "Our DFT code, HSE06 single point with band energies (22 atoms, 36 k-points, bands at 4 k-points): 2.1 min on 16 vCPUs (AMD EPYC).", "Our DFT code, r²SCAN single point with band energies (22 atoms, 72 k-points, bands at 4 k-points): 19 s on 4 vCPUs (AMD EPYC).", "Our DFT code, r²SCAN DFPT Γ-point phonons, permittivity and Born charges with their ground state (22 atoms, 48 k-points, further k-points of its own for the field's response): 86 s on 16 vCPUs (AMD EPYC).", "pydefect, finite-size charge corrections, 11 runs: 2 to 3 s each on 4 vCPUs (AMD EPYC), summing to 25 s.", "Its runs, timed or not, include those on the perfect crystal, and the semilocal search for the defect's structures."]}}